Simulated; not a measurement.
{"formula": "MgIn5", "space_group": "Cmmm", "property": "relaxed structure and formation energy", "method": {"name": "r²SCAN", "program": "dft", "known_error": "On alloys and other crystals with few anions or none in our tests, it missed measured formation enthalpies by 0.05 eV per atom and volumes by 1.5% on average. Its competing phases and elements may have used any of our builds. Put on one zero, their energies agreed within 0.13 meV per atom in nine of ten, but about one magnetic run in fifty ended in another state."}, "notes": ["A learned potential took the relaxation's first steps, and DFT finished it. No distortion of lower symmetry was looked for, except any that an order of spins or orbitals brings, so the crystal may be unstable against one.", "The hull is built from a list of measured and predicted phases of these elements, in the same method. Most of those were relaxed by a learned potential and then loosely by DFT, which in a few left the potential's cell as it was.", "The states at the Fermi level are averaged over about 0.1 eV.", "A label such as In1 counts that element's sites, in the structure's order.", "The formation energy is relative to hcp Mg and tetragonal In."], "caution": "Some of these results are doubtful; see the notes after them.", "values": {"formation_energy_eV_per_atom": -0.039, "energy_above_hull_meV_per_atom": 26, "cohesive_energy_eV_per_atom": 2.32, "band_gap_eV": 0.0, "states_at_fermi_level_per_eV_per_atom": 0.42, "unenhanced_sommerfeld_coefficient_mJ_per_K2_per_mol_of_atoms": 0.98, "density_g_per_cm3": 6.63, "volume_Å3_per_atom": 24.97, "magnetic_order": "none", "dimensions_of_bonding": 3, "is_polar": false, "nearest_neighbours_Å": {"In–In": 3.23, "Mg–In": 3.23}, "neighbours": {"Mg": "12 In (4 at 3.23, 4 at 3.27 and 4 at 3.29 Å) [cuboctahedron]", "In1": "8 In (4 at 3.23 and 4 at 3.29 Å) and 4 Mg at 3.27 Å [cuboctahedron]", "In2": "2 Mg at 3.23 Å and 10 In at 3.27 to 3.38 Å [cuboctahedron]", "In3": "10 In at 3.23 to 3.38 Å and 2 Mg at 3.29 Å [cuboctahedron]"}, "lowest_mixture_of_other_formulas": [{"formula": "Mg2In5", "space_group": "P4/mbm", "share_of_atoms": 0.583, "formation_energy_eV_per_atom": -0.096, "structure_is_by_analogy": true}, {"formula": "In", "space_group": "Cmce", "share_of_atoms": 0.417, "formation_energy_eV_per_atom": -0.019, "lies_below_the_elements_reference": true, "structure_is_by_analogy": true}], "energy_above_that_mixture_meV_per_atom": 26}, "structure": {"cell": {"a": 4.531, "b": 14.053, "c": 4.705}, "sites": [["Mg", "2a", 0, 0, 0], ["In", "2c", 0.5, 0, 0.5], ["In", "4i", 0, 0.3362, 0], ["In", "4j", 0, 0.1638, 0.5]], "relaxed_in": "r²SCAN", "before_relaxation": {"source": "a calculated one from the Alexandria database", "space_group": "Cmmm", "cell": {"a": 4.684, "b": 13.887, "c": 4.752}, "sites": [["Mg", "2a", 0, 0, 0], ["In", "2c", 0.5, 0, 0.5], ["In", "4i", 0, 0.3372, 0], ["In", "4j", 0, 0.1651, 0.5]]}}, "notes_on_the_results": {"notes": ["In a separate calculation of its elastic constants at 0 K, a strain lowered the structure's energy, so it came out mechanically unstable. These values are for it undistorted.", "Another structure of this formula, one from the Materials Project in space group Cm, lies 9 meV per atom above the crystal.", "The relaxed crystal is itself among the listed phases, one from Alexandria.", "No moments survive from a start with parallel spins."]}, "run_times": {"relaxation_and_ground_state": ["The learned potential PET-MAD, first guess at the structure, which DFT may not use (6 atoms): 26 s on 4 vCPUs (AMD EPYC).", "r²SCAN single point, 3 runs (6 atoms): from 7 s (216 k-points, light settings) to 11 s (216 k-points, spin-polarised, light settings) on 4 vCPUs (AMD EPYC), summing to 27 s.", "r²SCAN relaxation (6 atoms, 280 k-points, 14 steps): 35 s on 4 vCPUs (AMD EPYC).", "r²SCAN relaxation (6 atoms, 560 k-points, 17 steps): 46 s on 16 vCPUs (AMD EPYC).", "r²SCAN single point with band energies (6 atoms, 288 k-points, bands at 262 k-points): 12 s on 16 vCPUs (AMD EPYC).", "Together these used 21 vCPU-minutes."]}}